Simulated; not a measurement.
{"formula": "Mg5RhPd4", "space_group": "P4/mmm", "property": "optical response and colour of a metal", "method": {"name": "r²SCAN", "program": "dft", "known_error": "In our tests on 21 metals, its reflectance near 633 nm missed the measured one by 4 percentage points in the median, but by 19 to 28 in copper, TiN and AuAl₂, and in an earlier test by 38 in VN."}, "notes": ["The spectrum is that of independent particles, without local fields or spin–orbit coupling. The free electrons' damping isn't calculated, but taken as 0.1 eV. The transitions between bands are smeared by 0.1 eV, and their lifetimes, which would smooth peaks and dips, are left out.", "A reflectance is a flat surface's at normal incidence, and the colour is that of its mirror reflection in daylight. They and ε are means over polarisations. The film is free-standing and has that mean ε, and the sunlight is AM1.5G. The sphere is far smaller than the wavelength, and a value for a range is a mean over photon energy.", "The lowest plasmon is taken as the first energy at which ε₁ rises through zero with an ε₂ under 2, or under 5 if that zero is sharp. The strongest peak of energy loss can lie far higher. Over 8 eV ε₁ often grazes zero, so the plasmon can be many eV wide, and another zero could have counted. Its energy hasn't been tested against measurement."], "values": {"unscreened_plasma_energy_of_free_electrons_eV": 5.42, "least_unscreened_plasma_energy_over_polarisations_eV": 4.93, "polarisation_of_plasmon_and_onset": "across c", "lowest_plasmon_eV": 14.9, "interband_onset_eV": null, "reflectance_percent": {"450 nm": 55, "550 nm": 61, "633 nm": 66, "650 nm": 69}, "permittivity_at_633_nm": {"ε1": -9.6, "ε2": 10}, "interband_ε2": {"0.5 eV": 74, "0.75 eV": 37, "1 eV": 26, "1.25 eV": 19, "1.5 eV": 16, "2 eV": 9.9, "3 eV": 7.6, "5 eV": 4.5}, "plasmonic_quality_−ε1/ε2_at_633_nm": 0.93, "colour_CIELAB": {"L*": 83, "a*": 0, "b*": 6, "C*": 6}, "sunlight_absorbed_by_an_opaque_piece_percent": 29, "daylight_through_a_10_nm_film_percent": 36, "width_of_hyperbolic_range_eV": 0.0, "absorption_of_a_small_sphere_in_water_um2_per_um3": {"400 to 700 nm": 27, "700 to 1350 nm": 4.1}, "mean_interband_ε2_from_800_to_2500_nm": 30}, "structure": {"cell": {"a": 3.171, "c": 15.369}, "sites": [["Mg", "1a", 0, 0, 0], ["Mg", "2g", 0, 0, 0.2017], ["Mg", "2g", 0, 0, 0.4049], ["Rh", "1d", 0.5, 0.5, 0.5], ["Pd", "2h", 0.5, 0.5, 0.1005], ["Pd", "2h", 0.5, 0.5, 0.3012]], "relaxed_in": "r²SCAN", "starting_structure": "a calculated one from the Alexandria database"}, "ground_state": {"method": "r²SCAN", "program": "dft", "energy_above_hull_meV_per_atom": 6, "magnetic_order": "none"}, "notes_on_the_results": {"notes": ["The free electrons' plasma energy is 5.42 eV (5.7 across c and 4.9 along c). The plasmon is given for light polarised across c, where the crystal conducts best. That polarisation's ε₁ first rises through zero at 6.78 eV, but with an ε₂ of 2.2 that is too damped to count as a plasmon. With such a loss a zero counts only if its width is under a fifth of its energy, and this one's width is 4.42 eV. The lowest zero that is sharp, or has little loss, is the plasmon at 14.90 eV.", "For light polarised across c, the ε₂ of the transitions between bands is already over 1 at 0.3 eV, the lowest energy that is looked at, so no onset is given. A clear window, in which it stays under 1 just above the plasmon, is looked for only where the plasmon lies under 5 eV.", "At 633 nm, depending on the polarisation, it reflects 69% across c and 61% along c, a contrast of 8 points.", "The absorption of a small sphere of it in water has no strong, clear peak between 0.5 and 5 eV, but rises to 106 μm² per μm³ by 5 eV. The sphere's plasmon needs ε₁ near −3.5 and a small ε₂."]}, "run_times": {"this_property": ["r²SCAN single point with independent-particle optics (10 atoms, 392 k-points, 146 bands, k·p interpolation between the k-points): 87 s on 4 vCPUs (AMD EPYC)."]}}